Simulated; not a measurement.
{"formula": "C12H32CaO19", "space_group": "C2", "property": "effective masses", "method": {"name": "r²SCAN+rVV10 without spin–orbit coupling or phonons, as the bare bands' conductivity masses, averaged over each edge's carriers at 300 K", "program": "The DFT code and BoltzTraP2 26.3.1"}, "notes": ["A carrier's mass is the harmonic mean over directions.", "The distance to the next band is the least at one k-point, among the states within 0.1 eV of the edge.", "A density-of-states mass gives the effective density of states at 300 K, and can lie under the conductivity mass where a band isn't parabolic.", "Values are capped at 50 mₑ. A heavier mass is only rough, and the interpolation's noise can make it far too light.", "Coordinates of k are in the reciprocal axes of the conventional cell.", "The remaining notes are on the crystal's structure and ground state.", "In a crystal of molecules, the gap in r²SCAN+rVV10 was typically 35 to 45% narrower than by G₀W₀ in our tests."], "caution": "Some of these results are doubtful; see the notes after them.", "values": {"electron_mass_mₑ": 8.3, "electron_masses_by_direction_mₑ": {"at 2° from a": 5.0, "along b": 6.8, "at 2° from the normal to the ab plane": "over 50"}, "electron_density_of_states_mass_mₑ": 6.3, "effective_density_of_conduction_states_at_300_K_per_cm3": 4e+20, "conduction_bottom_at": "Γ", "distance_to_the_next_conduction_band_eV": 0.09, "hole_mass_mₑ": 13, "hole_masses_by_direction_mₑ": {"along b": 6.2, "at 7° from [10−1]": 20, "at 2° from [101]": "over 50"}, "hole_density_of_states_mass_mₑ": 15, "effective_density_of_valence_states_at_300_K_per_cm3": 1.5e+21, "valence_top_at": "near k = (0, 0.67, 0)", "distance_to_the_next_valence_band_eV": 0.01}, "structure": {"cell": {"a": 12.46, "b": 7.601, "c": 10.568, "beta": 94.82}, "sites": [["Ca", "2a", 0, 0.0105, 0], ["H", "4c", 0.0189, 0.9114, 0.2618], ["H", "4c", 0.0623, 0.2538, 0.3275], ["H", "4c", 0.0506, 0.3938, 0.9583], ["H", "4c", 0.001, 0.6102, 0.6219], ["H", "4c", 0.0854, 0.314, 0.5514], ["H", "4c", 0.0918, 0.5318, 0.7136], ["H", "4c", 0.1076, 0.9215, 0.7743], ["H", "4c", 0.1, 0.4957, 0.2105], ["H", "4c", 0.1199, 0.6739, 0.9744], ["H", "4c", 0.1593, 0.5176, 0.4425], ["H", "4c", 0.1881, 0.1451, 0.354], ["H", "4c", 0.1588, 0.012, 0.5597], ["H", "4c", 0.2012, 0.2136, 0.7095], ["H", "4c", 0.1758, 0.8144, 0.4075], ["H", "4c", 0.2261, 0.2006, 0.9348], ["H", "4c", 0.2187, 0.293, 0.1454], ["C", "4c", 0.1385, 0.2517, 0.3868], ["C", "4c", 0.1968, 0.4252, 0.3798], ["C", "4c", 0.1853, 0.5027, 0.2457], ["C", "4c", 0.2141, 0.7729, 0.1137], ["C", "4c", 0.2165, 0.6979, 0.2477], ["C", "4c", 0.2533, 0.466, 0.8843], ["O", "2a", 0, 0.3202, 0], ["O", "4c", 0.0382, 0.9751, 0.7876], ["O", "4c", 0.0586, 0.5249, 0.6267], ["O", "4c", 0.1207, 0.213, 0.5152], ["O", "4c", 0.1106, 0.7526, 0.0465], ["O", "4c", 0.1538, 0.5023, 0.8703], ["O", "4c", 0.1432, 0.7904, 0.3212], ["O", "4c", 0.173, 0.0793, 0.1039], ["O", "4c", 0.1937, 0.8965, 0.5733], ["O", "4c", 0.2491, 0.4113, 0.162]], "relaxed_in": "r²SCAN+rVV10", "starting_structure": "a measured one from the Crystallography Open Database"}, "ground_state": {"method": "r²SCAN+rVV10", "program": "dft", "energy_above_hull_meV_per_atom": 148, "magnetic_order": "none"}, "notes_on_the_results": {"notes": ["Electrons, whose edge lies at Γ: 4.96 mₑ at 2° from a, 6.84 along b and 81 at 2° from the normal to the ab plane, with a harmonic mean of 8.33. Their density-of-states mass, with all bands and valleys, is 6.34 mₑ. At the edge's own wavevector, the next band lies 0.28 eV higher. Among the states within 0.1 eV of the edge, that vertical distance falls to about 0.09 eV.", "Holes, whose edge lies at a point near k = (0, 0.67, 0): 6.15 mₑ along b, 19.6 at 7° from [10−1] and 59 at 2° from [101], with a harmonic mean of 13.0. Their density-of-states mass, with all bands and valleys, is 15.4 mₑ. At the edge's own wavevector, the next band lies 0.09 eV lower. Among the states within 0.1 eV of the edge, that vertical distance falls to about 0.01 eV.", "HSE06 puts the valence top at zone-boundary point k = (0.5, 0.5, −0.5), so the holes' masses may differ from these.", "The remaining notes are on the crystal's structure and ground state.", "The crystal's relaxation moved far from the starting structure.", "Started from a learned potential's guess instead, DFT relaxes the crystal into another form, with space group C2 and 7.84 Å³ per atom, which is 5 meV per atom lower, and which the energy above the hull doesn't count."], "on_the_method": {"known_error": "We have no test on crystals of molecules or on bands as narrow as its electrons' and holes', whose masses depend strongly on the functional, and whose real carriers often hop as small polarons."}}, "run_times": {"this_property": ["r²SCAN+rVV10 single point with band energies, 5 runs (64 atoms, 24 k-points): from 10 s (bands at 1 k-point) to 2.4 min (bands at 320 k-points) on 16 vCPUs (AMD EPYC), summing to 7.3 min.", "BoltzTraP2, band interpolation and Boltzmann transport (64 atoms, 7 bands, 250 irreducible k-points): 4 s on 4 vCPUs (Intel Xeon).", "Together these used 1.9 vCPU-hours."]}}